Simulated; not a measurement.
{"formula": "Mn5Cr3O16", "space_group": "Cm", "property": "Bader charges", "method": {"name": "r²SCAN+U (U = 1.7 eV on Mn and 1 eV on Cr), with Bader's analysis of the density", "program": "our DFT code", "known_error": "In our tests on over 100 crystals, our DFT code's and VASP's mean charges of an element differed by 0.01 e in the median, and by about 0.3 e at most, in perchlorates, where our DFT code's match a calculation with all the electrons."}, "notes": ["Sites are numbered by element in the order of the structure's list, and are given only where an element's atoms differ by 0.05 e or more.", "A Bader charge is not an oxidation state: in a salt it's usually smaller, and in an alloy it also counts how the atoms share the space.", "Our own script averages the atoms' charges, and gives any maximum of the density on a bond between two like atoms of a non-metal or metalloid to those atoms.", "The remaining notes are on the crystal's structure and ground state.", "In our tests on oxides, the gap in r²SCAN with a U missed measured ones by 0.5 eV on average, and was about as often too wide as too narrow.", "r²SCAN+U can choose the wrong magnetic order, or give one to a crystal that really has none."], "structure": {"cell": {"a": 9.899, "b": 5.695, "c": 8.702, "beta": 90.4}, "sites": [["Mn", "2a", 0, 0, 0], ["Mn", "2a", 0.1604, 0, 0.7328], ["Mn", "2a", 0.495, 0, 0.234], ["Mn", "4b", 0.4147, 0.2484, 0.5029], ["Cr", "2a", 0.6662, 0, 0.5142], ["Cr", "4b", 0.2488, 0.2523, 0.0115], ["O", "2a", 0.1584, 0, 0.1181], ["O", "2a", 0.3022, 0, 0.8763], ["O", "2a", 0.3499, 0, 0.3728], ["O", "2a", 0.4919, 0, 0.6159], ["O", "2a", 0.6554, 0, 0.1055], ["O", "2a", 0.8322, 0, 0.397], ["O", "2a", 0.8326, 0, 0.8969], ["O", "2a", 0.9952, 0, 0.6141], ["O", "4b", 0.0674, 0.2839, 0.3747], ["O", "4b", 0.0898, 0.2172, 0.8726], ["O", "4b", 0.2428, 0.2478, 0.6098], ["O", "4b", 0.4118, 0.2447, 0.1104]], "relaxed_in": "r²SCAN+U (U = 1.7 eV on Mn and 1 eV on Cr)", "starting_structure": "a calculated one from the Materials Project"}, "values": {"mean_charges_e": {"Mn": 2.01, "Cr": 2.05, "O": -1.01}, "charges_of_unlike_sites_e": {"O1": -1.06, "O2": -0.97, "O3": -0.96, "O4": -1.02, "O5": -1.05, "O6": -1.03, "O7": -1.05, "O8": -1.07, "O9": -0.97, "O10": -0.96, "O11": -1.04, "O12": -1.04}, "mean_basin_volumes_Å3": {"Mn": 6.8, "Cr": 6.9, "O": 11.9}}, "ground_state": {"method": "r²SCAN+U", "program": "our DFT code", "energy_above_hull_meV_per_atom": 77, "magnetic_order": "ferromagnetic"}, "run_times": {"this_property": ["Our DFT code, r²SCAN+U single point with Bader charges (24 atoms, 196 k-points, spin-polarised): 1.8 min on 16 vCPUs (AMD EPYC)."]}}